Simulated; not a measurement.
{"formula": "Ta2NbMo2", "space_group": "C2/m", "property": "electric field gradients and quadrupole couplings", "method": {"name": "r²SCAN", "program": "dft", "known_error": "In our tests on 74 crystals, 83 quadrupole couplings of various elements lay typically 10% from the measured ones, and within 25% four times in five, though small ones can be far off."}, "notes": ["The gradients are for atoms at rest. Vzz is the tensor's principal value of largest size. A coupling is the size of eQVzz/h, for the isotope's tabulated quadrupole moment Q (Stone, IAEA, INDC(NDS)-0833, 2021). A site's number counts its element's sites in the structure's order.", "Spin–orbit coupling is left out, which can move the gradients at and beside Ta. In our tests it moved some heavy elements' by next to nothing, and Bi's in Bi₂Se₃ by over half."], "caution": "Some of these results are doubtful; see the notes after them.", "structure": {"cell": {"a": 9.786, "b": 4.509, "c": 8.059, "beta": 107.38}, "sites": [["Ta", "4i", 0.0526, 0, 0.3487], ["Ta", "4i", 0.1523, 0, 0.0415], ["Nb", "4i", 0.2526, 0, 0.7393], ["Mo", "4i", 0.3527, 0, 0.4461], ["Mo", "4i", 0.4498, 0, 0.1499]], "relaxed_in": "r²SCAN", "starting_structure": "a calculated one from the Alexandria database"}, "values": {"sites": {"Ta1": {"Vzz_1e21_V_per_m2": 2.21, "asymmetry": 0.81, "isotope": "181Ta", "quadrupole_coupling_size_MHz": 169, "highest_NQR_line_MHz": 33.8}, "Ta2": {"Vzz_1e21_V_per_m2": -1.95, "asymmetry": 0.07, "isotope": "181Ta", "quadrupole_coupling_size_MHz": 149, "highest_NQR_line_MHz": 32.0}, "Nb": {"Vzz_1e21_V_per_m2": -0.97, "asymmetry": 0.35, "Vzz_axis": "at 82° to its shortest bond (to Mo)", "isotope": "93Nb", "quadrupole_coupling_size_MHz": 7.51, "highest_NQR_line_MHz": 1.24}, "Mo1": {"Vzz_1e21_V_per_m2": -1.14, "asymmetry": 0.65, "isotope": "95Mo", "quadrupole_coupling_size_MHz": 0.606, "highest_NQR_line_MHz": 0.17}, "Mo2": {"Vzz_1e21_V_per_m2": 0.76, "asymmetry": 0.08, "isotope": "95Mo", "quadrupole_coupling_size_MHz": 0.404, "highest_NQR_line_MHz": 0.121}}}, "ground_state": {"method": "r²SCAN", "program": "dft", "energy_above_hull_meV_per_atom": 29, "magnetic_order": "none"}, "notes_on_the_results": {"notes": ["At Nb, a coarser mesh of k-points changes the gradient by 7%.", "By Löwdin's projections, Nb's d orbitals hold 4.36 electrons, and dxy + dx²−y² − (dxz + dyz)/2 − dz² is +0.04, with z along the axis of Vzz. These counts move charge from anions to cations, so they compare only between sites with like neighbours, and to about 0.03 electron. A positive imbalance makes Vzz more positive, but uneven p orbitals, which aren't counted, often outweigh it.", "At Ta1, Ta2, Mo1 and Mo2, a coarser mesh of k-points may change the gradient by up to a quarter, or by 0.04 × 10²¹ V/m² where it is small.", "Where the asymmetry is near 1, Vzz's sign and axis say little."]}, "run_times": {"this_property": ["r²SCAN single point with electric field gradients, 2 runs (10 atoms): 20 s (1,152 k-points) and 36 s (2,592 k-points) on 16 vCPUs (AMD EPYC).", "r²SCAN single point (10 atoms, 576 k-points): 15 s on 16 vCPUs (AMD EPYC).", "Together these used 19 vCPU-minutes."]}}